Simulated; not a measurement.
{"formula": "Sc6MgAl", "space_group": "P4/mmm", "property": "magnetic ground state among collinear orders", "method": {"name": "r²SCAN", "program": "dft", "known_error": "On metals with no moment on V to Ni or in an f shell in our tests, it told rightly whether a magnet has a net moment or is an antiferromagnet in 4 of 7, gave moments to 7 of 18 that have no magnetic order, and made weak magnets' moments several times too large. Its competing phases and elements may have used any of our builds. Put on one zero, their energies agreed within 0.13 meV per atom in nine of ten, but about one magnetic run in fifty ended in another state."}, "notes": ["The moments are spins alone, and a site's is that within a sphere whose radius is about 0.4 of its atom's shortest bond.", "A label such as Sc1 counts that element's sites, in the structure's order.", "The polarisation is averaged over about 0.1 eV.", "r²SCAN can give a metal moments that are too large, or that the real one lacks, and can choose the wrong order."], "caution": "Some of these results are doubtful; see the notes after them.", "values": {"magnetic_order": "ferromagnetic", "kind_of_order_is_decided_in_this_method": true, "net_moment_μB_per_formula_unit": 3.54, "magnetisation_T": 0.22, "site_moments_μB": {"Sc1": 0.33, "Sc2": 0.51, "Sc3": 0.41, "Al": -0.06}, "spin_polarisation_at_fermi_level_percent": 52, "list_of_orders": [{"order": "parallel spins", "energy_meV_per_magnetic_atom": 0}, {"order": "spins opposed in all of the Sc1–Sc3 pairs at 3.28 Å, none of the Sc3–Sc3 pairs at 4.36 Å, none of the Sc1–Sc1 pairs at 4.50 Å and none of the Sc2–Sc2 pairs at 4.50 Å (0.2 to 0.6 μB on Sc)", "energy_meV_per_magnetic_atom": 4.7}, {"order": "spins opposed in all of the Sc1–Sc1 pairs at 4.50 Å (0.4 μB on only 1/6 of the Sc)", "energy_meV_per_magnetic_atom": 15.3}]}, "structure": {"cell": {"a": 4.5, "c": 9.132}, "sites": [["Sc", "1a", 0, 0, 0], ["Sc", "1b", 0, 0, 0.5], ["Sc", "4i", 0, 0.5, 0.2615], ["Mg", "1c", 0.5, 0.5, 0], ["Al", "1d", 0.5, 0.5, 0.5]], "relaxed_in": "r²SCAN", "starting_structure": "a calculated one from the Alexandria database"}, "ground_state": {"method": "r²SCAN", "program": "dft", "energy_above_hull_meV_per_atom": 48}, "notes_on_the_results": {"notes": ["By their coarse meshes of k-points, the list's energies can be several meV off.", "This is the lowest state found from 21 collinear starts. The list's distances and energies, per Sc, are from rougher runs with fewer k-points, on the structure relaxed from parallel spins. The list leaves out further states, from +16.7 up."]}}